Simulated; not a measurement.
{"conductor": "TaN (rock salt)", "space_group": "Fm-3m (225)", "shape": "a free-standing wire along [111]", "atoms_in_the_bare_cut's_repeat": "Ta12N12", "nominal_diameter_nm_at_r²SCAN's_lattice": 0.65, "series": ["The wires of TaN (rock salt) along [111]"], "about": "The ballistic conductance counts the channels that are open along the current, with the atoms at rest. It's the most that this perfect periodic structure could pass, with ideal contacts, and isn't a resistivity: a real line conducts far less once it's longer than a mean free path, and roughness can scatter its surface's states most.", "method": "Plane-wave PAW DFT in VASP, in r²SCAN, PBEsol, RPBE and PBEsol+SOC, at 450 eV, with the datasets N and Ta_pv, about 11 Å of vacuum and no dipole correction. The structure is r²SCAN's, and in PBEsol and RPBE it's scaled evenly to that method's own bulk volume, without being relaxed again. PBEsol+SOC adds spin–orbit coupling to PBEsol's converged potential, without further self-consistency. The self-consistent run, which gives the work function, has a Gaussian smearing of 0.06 eV, and k-points that span 60 Å or more. In its fixed potential we took the bands and their slopes at 27 k-points in r²SCAN, on a mesh that is 3 times as fine near the Fermi level. Our own script then continued each level linearly across its cell of that mesh, found the chemical potential at 300 K, and averaged the number of open channels over the electrons' energies. The bulk's values are calculated likewise, along the same direction. The nominal diameter and cross-section are those of a cylinder that holds the conductor's atoms at the bulk's mean volume for an atom. The excess energy is at 0 K, over as much of the bulk crystal as its atoms make. 1 fΩ m² is 10⁻¹⁵ Ω m², and one quantum is 77.5 µS.", "structure_found_by": "Of the round cuts of about this diameter through the crystal, we took the one that breaks the fewest bonds for its girth and keeps near the formula, by a count of bonds and not by DFT. It keeps r²SCAN's bulk lattice along its axis, in the shortest repeat. PBEsol relaxed all its atoms, both as cut and from a shaken start with no symmetry. The shaken one ended 1.347 eV lower, and r²SCAN then relaxed that. Longer repeats and other packings weren't searched, so it needn't be the lowest form, and a real wire might reconstruct or break up. r²SCAN's relaxation has 0.1 eV of smearing, and k-points that span 80 Å or more. With those it also tried a start with parallel moments and one with mixed signs, and larger moments where a start didn't settle. Moments lowered it, but were all under 0.1 μB once it had relaxed again. r²SCAN's final run at that structure had no spin and a conductance along [111] of 0.0011 per fΩ m². Another start ended 15 meV lower, with a largest moment of 0.15 μB and a conductance along [111] of 0.0017 per fΩ m². On k-points that span 150 Å, a new start gained 14.7 meV at best. We then relaxed it once more, from that other start, with those k-points and the final run's smearing, and with each stage taking the last one's density. It then lay 24 meV below the first of those two states. The results are all at this last structure, where the other methods start from its moments, and take a start from larger ones only if it ends over 3 meV lower. Another magnetic order may be lower still.", "tests": "Our sums gave free electrons' exact conductance within 1% in one, two and three dimensions, but they can miscount at a node or a small gap, usually upwards, unless the mesh there is very fine. Several metals' bulk conductances are within about 1% of those that a second code, our DFT code, gave by another method, and CoSi's and CuAl2's within 3%. A finer mesh moved most tested bulks' by at most about 1%. In six wires, of Cu, Ru, Mo, NiAl, CoSi and NbAs, a cutoff of 600 eV, 5 Å more vacuum or denser k-points in the self-consistent run moved r²SCAN's conductance by at most 1.3%, its excess energy by 0.2% and its work function by 0.09 eV (2%). Two other settings matter more. ", "lab_check": "The conductance hasn't been checked against measurements. The work functions missed our check, on 24 clean faces of ten elements, in films of 1.5 nm or more, against Derry, Kern and Worth's recommended values (as arXiv:1902.07811 quotes them). On average r²SCAN's were 0.28 eV (5.9%) off, PBEsol's 0.20 eV (4.2%) and RPBE's 0.41 eV (8.7%), mostly too low, where our mark was 5%. Their changes between faces were 38 to 43% off, against a mark of 35%, though about 89% had the right sign.", "doubts": ["Some of these results are doubtful; see the notes after them."], "results": {"r²SCAN": {"ballistic_conductance_along": {"[111]": {"in_quanta_of_2e2_over_h": 0.0081, "per_area_of_the_cross_section_per_fOhm_m2": 0.0019, "the_bulk's_per_fOhm_m2": 1.69, "over_the_bulk's": 0.0011, "quanta_with_the_chemical_potential_shifted_by_eV": {"-0.2": 0.489, "-0.1": 0.0967, "+0.1": 0.184, "+0.2": 0.725}, "conductivity_over_the_bulk's_if_all_states_had_one_lifetime": 0.0001}}, "gap_eV": 0.25, "density_of_states_at_the_chemical_potential_per_eV_and_atom_of_the_conductor": 0.0051, "the_bulk's_density_of_states": 0.388, "work_function_eV": 3.42, "excess_energy_eV_per_atom": 0.835, "excess_energy_per_nominal_surface_J_m2": 2.05, "moments_in_the_atoms'_spheres_muB": {"least": -0.17, "most": 0.19, "sum": 0.02}}, "PBEsol": {"lengths_scaled_by": 0.9947, "ballistic_conductance_along": {"[111]": {"in_quanta_of_2e2_over_h": 0.0411, "per_area_of_the_cross_section_per_fOhm_m2": 0.0096, "the_bulk's_per_fOhm_m2": 1.71, "over_the_bulk's": 0.0056, "quanta_with_the_chemical_potential_shifted_by_eV": {"-0.2": 0.802, "-0.1": 0.535, "+0.1": 0.52, "+0.2": 1.04}, "conductivity_over_the_bulk's_if_all_states_had_one_lifetime": 0.0005}}, "gap_eV": 0.2, "density_of_states_at_the_chemical_potential_per_eV_and_atom_of_the_conductor": 0.0238, "the_bulk's_density_of_states": 0.391, "work_function_eV": 3.45, "excess_energy_eV_per_atom": 0.982, "excess_energy_per_nominal_surface_J_m2": 2.44, "moments_in_the_atoms'_spheres_muB": "none"}, "RPBE": {"lengths_scaled_by": 1.0086, "ballistic_conductance_along": {"[111]": {"in_quanta_of_2e2_over_h": 0.0183, "per_area_of_the_cross_section_per_fOhm_m2": 0.0042, "the_bulk's_per_fOhm_m2": 1.66, "over_the_bulk's": 0.0025, "quanta_with_the_chemical_potential_shifted_by_eV": {"-0.2": 0.889, "-0.1": 0.339, "+0.1": 0.309, "+0.2": 1.02}, "conductivity_over_the_bulk's_if_all_states_had_one_lifetime": 0.0002}}, "gap_eV": 0.25, "density_of_states_at_the_chemical_potential_per_eV_and_atom_of_the_conductor": 0.0114, "the_bulk's_density_of_states": 0.413, "work_function_eV": 3.28, "excess_energy_eV_per_atom": 0.67, "excess_energy_per_nominal_surface_J_m2": 1.62, "moments_in_the_atoms'_spheres_muB": "none"}, "PBEsol+SOC": {"lengths_scaled_by": 0.9947, "ballistic_conductance_along": {"[111]": {"in_quanta_of_2e2_over_h": 0.0465, "per_area_of_the_cross_section_per_fOhm_m2": 0.0109, "the_bulk's_per_fOhm_m2": 1.61, "over_the_bulk's": 0.0067, "quanta_with_the_chemical_potential_shifted_by_eV": {"-0.2": 0.784, "-0.1": 0.548, "+0.1": 0.561, "+0.2": 0.962}, "conductivity_over_the_bulk's_if_all_states_had_one_lifetime": 0.0006}}, "gap_eV": 0.2, "density_of_states_at_the_chemical_potential_per_eV_and_atom_of_the_conductor": 0.0289, "the_bulk's_density_of_states": 0.39}}, "agreement_on_the_conductance_per_area": {"[111]": {"range_across_methods_as_percent_of_their_mean": 136, "it_is": "below the bulk's in every method"}}, "inside_the_wire": {"about": "In r²SCAN.", "a_bond_joins_atoms_of_the_ideal_cut_within_A": 2.64, "percent_of_the_bulk's_bonds_lost": 33, "mean_change_in_a_bond's_length_percent": 3.5, "widest_distance_across_between_nuclei_A": 5.8, "percent_of_atoms_that_lost_a_bond": 75}, "structure_in_r²SCAN": {"repeat_A": [[7.6204, 0.0, 0.0]], "currents'_directions": {"[111]": [1.0, 0.0, 0.0]}, "atoms_A": [["N", 3.606, 3.062, 6.824], ["Ta", 0.04, 3.237, 6.685], ["Ta", 2.377, 4.839, 6.904], ["N", 6.358, 6.488, 5.722], ["Ta", 5.065, 4.205, 7.935], ["N", 1.435, 3.195, 10.124], ["Ta", 2.238, 2.404, 8.403], ["N", 6.217, 2.255, 8.057], ["Ta", 5.575, 4.538, 5.103], ["N", 1.417, 3.949, 5.025], ["Ta", 2.399, 2.255, 5.487], ["Ta", 5.206, 1.902, 6.355], ["N", 6.241, 2.669, 4.97], ["N", 1.412, 1.403, 6.842], ["Ta", -0.318, 5.82, 7.546], ["N", 3.655, 5.889, 8.313], ["Ta", 0.471, 5.701, 4.912], ["Ta", -0.348, 3.402, 9.368], ["N", 3.788, 5.548, 5.357], ["N", 3.98, 3.329, 9.495], ["Ta", 4.598, 6.661, 6.649], ["Ta", 2.769, 4.715, 9.723], ["N", 1.327, 6.551, 6.439], ["N", 6.579, 5.181, 9.311]], "their_moments_muB": [0.01, 0.02, -0.01, 0.0, 0.03, 0.0, -0.02, 0.0, 0.02, 0.0, -0.17, 0.19, -0.01, 0.0, 0.06, 0.0, -0.15, 0.0, 0.01, 0.01, 0.03, 0.0, 0.0, 0.0]}, "notes_on_the_results": {"doubts": ["Ideal rock-salt TaN, our reference, is unstable: the interior of its thicker (100) and (110) films relaxed away from it. Such a distortion may be part of this wire's differences from the bulk.", "An atom moved by 2.2 Å from the ideal cut, so this has partly rebuilt itself, and may no longer have the named faces or the crystal's packing.", "It has moments in r²SCAN, unlike the bulk in these runs. r²SCAN tends to overestimate a metal's moments, so they may be too large or spurious.", "The methods differ by over half on the largest moment, which is part of their spread.", "In r²SCAN two starts ended in different states of the spins, and this is the lowest that we found.", "In r²SCAN, PBEsol, RPBE and PBEsol+SOC it has a gap, so only thermal carriers conduct, and their number is very unsure, as these functionals usually underestimate gaps. The work function is then counted from within that gap."]}, "run_times": ["r²SCAN relaxation of a bulk crystal, in VASP, 2 runs (2 atoms): 19 to 34 s each on 16 vCPUs (AMD EPYC, Intel Xeon).", "r²SCAN bands of a bulk crystal, in VASP (2 atoms): 285 s on 16 vCPUs (Intel Xeon).", "PBEsol relaxation of a bulk crystal, in VASP, 2 runs (2 atoms): 20 to 42 s each on 16 vCPUs (AMD EPYC, Intel Xeon).", "PBEsol bands of a bulk crystal, in VASP (2 atoms): 101 s on 16 vCPUs (Intel Xeon).", "RPBE relaxation of a bulk crystal, in VASP, 2 runs (2 atoms): 15 to 23 s each on 16 vCPUs (AMD EPYC).", "RPBE bands of a bulk crystal, in VASP (2 atoms): 81 s on 16 vCPUs (AMD EPYC).", "PBEsol bands with spin–orbit coupling of a bulk crystal, in VASP (2 atoms): 402 s on 16 vCPUs (Intel Xeon).", "PBEsol relaxation of a wire, in VASP, which ended unfinished (24 atoms): 1,177 s on 32 vCPUs (AMD EPYC).", "PBEsol relaxation of a wire, in VASP, 2 runs (24 atoms): 806 to 886 s each on 32 vCPUs (Intel Xeon).", "r²SCAN relaxation of a wire, in VASP, which ended unfinished, 2 runs (24 atoms): 3,371 to 5,729 s each on 32 vCPUs (Intel Xeon).", "r²SCAN relaxation of a wire, in VASP, 2 runs (24 atoms): 1,262 to 4,882 s each on 32 vCPUs (AMD EPYC, Intel Xeon).", "r²SCAN single point of a wire, in VASP, 8 runs (24 atoms): 389 to 17,811 s each on 32 vCPUs (AMD EPYC, Intel Xeon).", "r²SCAN bands of a wire, in VASP, 2 runs (24 atoms): 892 to 4,226 s each on 32 vCPUs (AMD EPYC, Intel Xeon).", "r²SCAN single point of a bulk crystal, in VASP (2 atoms): 75 s on 16 vCPUs (AMD EPYC).", "PBEsol bands of a wire, in VASP, 2 runs (24 atoms): 540 to 2,267 s each on 32 vCPUs (AMD EPYC).", "PBEsol single point of a bulk crystal, in VASP (2 atoms): 18 s on 16 vCPUs (AMD EPYC).", "RPBE bands of a wire, in VASP, 2 runs (24 atoms): 658 to 1,094 s each on 32 vCPUs (AMD EPYC, Intel Xeon).", "RPBE single point of a bulk crystal, in VASP (2 atoms): 21 s on 16 vCPUs (AMD EPYC).", "PBEsol bands with spin–orbit coupling of a wire, in VASP, 2 runs (24 atoms): 2,149 to 3,401 s each on 32 vCPUs (AMD EPYC, Intel Xeon).", "r²SCAN relaxation and then bands of a wire, in VASP (24 atoms): 15,735 s on 32 vCPUs (AMD EPYC).", "PBEsol single point of a wire, in VASP (24 atoms): 194 s on 32 vCPUs (AMD EPYC).", "RPBE single point of a wire, in VASP (24 atoms): 178 s on 32 vCPUs (Intel Xeon)."]}